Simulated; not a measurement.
{"formula": "LiZrPdGa", "space_group": "F-43m", "property": "spin–orbit splittings at the band edges", "method": {"name": "r²SCAN with spin–orbit coupling", "program": "dft", "known_error": "In our tests on 11 semiconductors with no atom heavier than tellurium, r²SCAN's split-off energies were typically 5% under the measured ones (in Carrier and Wei, arXiv:cond-mat/0403409), while its gaps are usually too narrow, and its spin splittings have had only one test against measurement (Sakano et al., arXiv:1205.3005)."}, "notes": ["The bands, and so the gap, were made self-consistent with spin–orbit coupling, with no atom moved.", "Coordinates of k are in the reciprocal axes of the conventional cell.", "The remaining notes are on the crystal's structure and ground state.", "In an intermetallic compound, boride, carbide or silicide of a transition metal, the gap in r²SCAN can be too wide as well as too narrow."], "values": {"r²SCAN_gap_without_the_coupling_eV": 0.95, "r²SCAN_gap_with_the_coupling_eV": 0.94, "valence_top_at": "near k = (0.31, 0.31, 0)", "conduction_bottom_at": "X", "valence_spin_splitting_meV": 29, "conduction_spin_splitting_meV": 0, "conduction_spin_splitting_coefficient_α_eV_Å": 0.06}, "structure": {"cell": {"a": 6.301}, "sites": [["Li", "4a", 0, 0, 0], ["Zr", "4c", 0.25, 0.25, 0.25], ["Pd", "4b", 0.5, 0.5, 0.5], ["Ga", "4d", 0.75, 0.75, 0.75]], "relaxed_in": "r²SCAN", "starting_structure": "a calculated one from the Alexandria database"}, "ground_state": {"method": "r²SCAN", "program": "dft", "energy_above_hull_meV_per_atom": 0, "magnetic_order": "none"}, "notes_on_the_results": {"notes": ["Without the coupling, neither edge is a threefold level that lies clear of the other bands, so no split-off energy is given.", "Spins at the valence edge: the band's two branches lie 29 meV apart. The edge is a valley away from the k-points at which time reversal makes them meet, so it has no linear coefficient.", "Spins at the conduction edge: the band's two branches lie within 1 meV of each other. Near X they part by 2αk, with a linear coefficient α of 0.06 eV Å across [1 0 0] and next to nothing along it. The spins turn the opposite way to k as k goes round the point, in Dresselhaus's pattern. Their component along any one axis makes up at most 50% of their squared length, with each direction of k weighted by its splitting squared. The points that are equivalent to it, or nearly, have other axes, and over them all the share is 33%. Rashba's pattern makes up 0% of the spins' squared length, with the same weights."]}, "run_times": {"this_property": ["r²SCAN+SOC single point with band energies (4 atoms, 5×5×5 k-mesh, with a search for the band edges over many further k-points): 21 s on 4 vCPUs (Intel Xeon)."]}}